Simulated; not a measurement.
{"material": "amorphous Co₇₅Y₂₅", "nominal_atomic_percent": {"Co": 75.0, "Y": 25.0}, "how_its_cells_were_made": "The learned potential PET-OMat-S 1.0 cooled 4 melts of about 100 atoms (starting temperature 1500 to 1800 K) at 12 to 14 K/ps, with its pressure corrected to DFT's, to 45% of their starting temperature, and then to 300 K in a few ps. VASP, in r²SCAN at one k-point, with collinear spin from a ferromagnetic start, then relaxed each glass's atoms and volume at 0 K. So fast a quench leaves more disorder than a real glass has, and the composition may really crystallise or unmix.", "cell": "Number 4 of 4. One cell's values scatter about the glass's.", "atoms_in_the_cell": {"Co": 75, "Y": 25}, "structure": {"method": "A learned potential's quench, relaxed in r²SCAN by VASP.", "cubic_cell_side_angstrom": 11.614, "positions_angstrom": {"Co": [[6.27, 8.59, 4.5], [4.6, 8.54, 9.57], [8.79, 2.73, 3.25], [2.42, 8.11, 9.31], [8.05, 1.23, 1.52], [0.33, 6.23, 5.35], [2.06, 11.23, 1.6], [2.59, 3.56, 6.28], [0.7, 4.86, 7.23], [0.88, 7.44, 7.46], [9.88, 1.68, 7.62], [2.08, 5.44, 1.14], [1.99, 7.53, 2.46], [1.64, 9.75, 3.33], [0.05, 0.49, 8.88], [7.17, 10.26, 0.89], [9.31, 0.04, 5.18], [11.07, 10.47, 4.25], [6.02, 6.81, 2.93], [9.82, 4.78, 4.5], [11.38, 10.69, 10.91], [6.0, 0.5, 7.01], [4.88, 10.48, 8.18], [11.27, 11.53, 6.62], [0.28, 5.36, 2.89], [10.45, 2.13, 5.21], [1.89, 8.01, 4.98], [5.29, 8.49, 6.8], [4.08, 6.41, 1.75], [6.61, 2.73, 2.52], [1.62, 3.37, 2.26], [8.02, 4.0, 8.33], [1.79, 3.52, 11.32], [5.54, 10.23, 10.84], [10.21, 5.95, 11.07], [9.81, 7.06, 5.67], [2.67, 7.61, 11.55], [9.97, 0.81, 3.01], [9.11, 10.31, 2.54], [10.21, 4.1, 6.72], [10.99, 3.22, 3.08], [6.97, 10.15, 6.18], [0.59, 3.84, 4.98], [8.66, 9.16, 4.55], [11.33, 8.78, 5.99], [9.35, 9.56, 6.72], [4.05, 7.77, 4.2], [11.54, 4.5, 0.73], [3.73, 2.17, 10.38], [2.26, 3.56, 8.55], [7.64, 8.5, 2.48], [8.11, 6.78, 4.15], [8.28, 5.38, 6.38], [0.81, 9.76, 8.12], [11.35, 10.67, 1.88], [7.65, 7.86, 6.41], [1.12, 9.11, 0.85], [8.41, 0.02, 7.31], [0.42, 2.46, 7.09], [5.67, 4.72, 2.06], [3.06, 9.25, 7.38], [7.37, 4.57, 3.75], [7.57, 1.63, 8.76], [0.34, 8.48, 10.21], [9.39, 11.33, 0.41], [1.5, 1.88, 9.8], [3.85, 3.59, 1.41], [5.38, 0.73, 9.59], [2.52, 1.67, 0.91], [8.25, 5.39, 10.21], [9.48, 0.43, 9.76], [1.43, 10.22, 5.8], [7.39, 0.41, 10.87], [10.27, 10.08, 8.78], [0.26, 6.91, 0.78]], "Y": [[7.78, 2.59, 5.83], [11.37, 1.62, 0.69], [3.18, 6.35, 7.2], [10.43, 3.39, 9.61], [2.81, 5.27, 3.94], [4.09, 10.43, 5.04], [5.14, 3.14, 7.93], [9.55, 8.6, 0.05], [6.45, 6.5, 8.53], [6.88, 3.17, 11.16], [5.77, 5.75, 5.44], [1.06, 5.8, 9.89], [4.25, 9.24, 1.76], [2.7, 0.76, 7.43], [9.88, 6.99, 8.38], [4.44, 2.42, 4.19], [8.92, 5.23, 1.7], [5.02, 0.83, 1.02], [6.37, 7.28, 0.16], [6.99, 11.48, 3.69], [1.2, 1.08, 4.01], [7.43, 9.8, 9.03], [10.83, 7.91, 3.2], [2.66, 10.78, 10.43], [4.07, 5.1, 10.69]]}}, "density": {"method": "The volume that VASP's r²SCAN gave after the learned potential's quench.", "known_error": "Against 31 measured amorphous metals it was 3% high on average, and its root-mean-square error in a change was 9%.", "g_per_cm3": 7.04}}